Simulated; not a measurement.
{"material": "amorphous SiO₂/largely crystalline HfO₂ with an oxide layer of 50% Ta and 50% Tl", "family": "dipole layers between amorphous silica and largely crystalline hafnia", "design": {"dopant": "Tl", "codopant": "Ta", "share": 50}, "added_cations_1e14_per_cm2": {"Ta": 3.63, "Tl": 3.63}, "method": "Learned potentials made this structure. NEP89 quenched the two films, and PET-MAD relaxed them, and then, with every mass set to 25 u, melted the middle of the stack at 5000 K, held it at 3200 K for 4.5 ps, cooled it to 1400 K in 9 ps and then to 100 K, and relaxed it. r²SCAN at 500 eV (PAW, Γ point, dipole correction) then relaxed it for up to 12 steps, towards 0.12 eV/Å. Atoms tagged 0 stayed where the potentials put them, and those tagged 2 moved as one body. The undoped stacks' and crystalline oxides' values were calculated beforehand in the DFT code, with the same PAW files. A threshold shift is the vacuum step of a blank, which is the same stack with a layer of HfO₂, less this stack's.", "check_against_measurements": "This method missed its check: for six elements, differences between mean shifts were 0.32 V off, where 0.25 was allowed and predicting no change gives 0.44. That supports a large change's direction, and not its size. The other quantities are unchecked. No measured shift was compared for Tl.", "limits": "There is no silicon channel, gate metal or fixed charge, and the layer was put at the interface by hand. The potentials have no explicit long-range electrostatics. PET-MAD's energies favour large dipoles more than r²SCAN's do, so it probably exaggerates differences between layers. The slab's free faces can set its gap. The melt's height is fixed by an assumed volume for each oxide, which the added thickness mostly repeats.", "note": "This is one small glass. Its step scatters from glass to glass by 0.6 to 1.2 V, depending on the layer, so only the mean of many is a prediction. A state's shares are as the DFT code divides it among the atoms, and another division would give other shares.", "zero_of_the_shifts": "The blank only adds HfO₂ to HfO₂, which should shift nothing, yet its vacuum step lies 0.26 ± 0.05 V from that of the stack with no layer, for an unknown cause. So the zero of these shifts is unsure by about that much, and those from the blank were mostly more negative than the measured ones.", "threshold_shift_of_all_cells_V": {"mean": -0.627, "standard_error": 0.073, "cells": 128, "mean_from_the_stack_with_no_layer": -0.362}, "r2SCAN": {"vacuum_step_hafnia_less_silica_eV": -0.515, "slab_gap_eV": 3.817, "highest_filled_state_shares": {"O": 0.63, "Si": 0.0, "Hf": 0.01, "Ta": 0.03, "Tl": 0.32}, "lowest_empty_state_shares": {"O": 0.36, "Si": 0.02, "Hf": 0.02, "Ta": 0.11, "Tl": 0.5}, "threshold_shift_V": -1.107, "largest_force_left_eV_per_angstrom": 0.365, "dopants": {"Ta": {"effective_coordination_number": 4.31, "oxygen_bond_angstrom": 1.889, "share_of_its_oxygens_on_Si": 0.19, "share_of_its_oxygens_on_Hf": 0.5}, "Tl": {"effective_coordination_number": 2.75, "oxygen_bond_angstrom": 2.572, "share_of_its_oxygens_on_Si": 0.17, "share_of_its_oxygens_on_Hf": 0.58}}, "Si_O_Si_bridges": 46, "oxygens_on_one_Si": 4, "O_O_bonds": 0}, "structure_from_the_learned_potentials": {"cell_angstrom": [10.5, 10.5, 29.0], "elements": "O Si O Si O O O Si Si Si Si O O O O O O O Si O O O O O O O O Si Si O O O Si Si Si Si O O O O O Si O Si Si O O Si O O O Si Si Si O O Si O O O O O O O O O O Si Si O O Si O O O O Hf O Hf O Hf O O O O O O O Hf O O O O Hf O Hf Hf Hf Hf Hf O O O O O O O O Hf Hf O O O O O O O O Hf Hf O O Hf O Hf O O Hf O Hf O Hf O O Hf O Hf O Hf Hf O Hf O O O O O O O O Ta Tl O O Ta O O Tl Tl Ta Tl O Ta O", "tags": "11100011011101111000110011011101001011001111000111100000000100000100000112211211111112122112122122112222121111211122211212222222211211212212112211111111111111111111", "positions_angstrom": [[8.296, 6.296, 11.669], [2.678, 2.871, 10.949], [6.347, 2.289, 10.021], [8.991, 2.382, 6.176], [5.299, 9.043, 7.075], [9.316, 6.219, 5.09], [1.608, 2.945, 12.15], [9.071, 0.771, 11.45], [4.609, 7.704, 7.658], [1.783, 7.32, 12.224], [5.823, 2.879, 11.482], [1.665, 9.755, 9.24], [9.418, 9.768, 7.438], [6.161, 2.138, 12.938], [7.077, 5.386, 9.523], [3.082, 6.699, 11.456], [4.163, 5.37, 9.4], [3.86, 3.095, 7.964], [1.38, 1.75, 6.535], [6.755, 5.609, 5.083], [3.241, 8.311, 17.402], [4.475, 7.844, 9.283], [10.026, 8.776, 5.089], [5.055, 3.831, 5.824], [6.569, 4.275, 11.76], [9.485, 1.952, 12.542], [8.08, 2.36, 7.53], [4.288, 6.655, 10.38], [9.754, 5.717, 11.144], [1.644, 8.81, 11.658], [10.437, 7.407, 7.288], [6.942, 4.643, 14.449], [5.292, 5.45, 5.756], [2.692, 6.386, 6.107], [2.502, 0.602, 9.088], [8.342, 5.941, 8.716], [5.642, 6.68, 11.292], [9.716, 5.67, 9.526], [0.071, 2.704, 6.449], [8.96, 0.892, 5.472], [2.204, 3.876, 9.74], [0.057, 3.167, 12.582], [0.467, 6.511, 11.783], [0.732, 9.44, 10.504], [9.948, 10.167, 5.94], [8.339, 5.241, 7.275], [8.464, 3.611, 5.257], [7.442, 1.604, 8.914], [0.067, 0.21, 11.171], [8.039, 10.287, 12.104], [4.212, 3.144, 11.429], [4.161, 2.634, 6.442], [5.199, 0.071, 7.59], [8.218, 5.172, 5.656], [0.951, 0.298, 5.937], [2.693, 2.35, 5.77], [10.4, 7.28, 5.657], [2.547, 5.174, 7.2], [3.906, 0.121, 8.569], [10.135, 8.486, 9.806], [8.208, 7.57, 8.557], [5.4, 6.366, 7.123], [3.919, 6.022, 5.073], [6.625, 0.3, 8.298], [1.715, 1.569, 8.099], [2.689, 1.325, 10.499], [4.995, 1.237, 6.464], [9.597, 8.398, 8.288], [3.162, 4.442, 8.528], [3.12, 7.67, 7.001], [1.366, 6.71, 5.256], [6.896, 5.679, 11.104], [8.012, 2.656, 19.96], [1.8, 9.682, 23.923], [1.8, 6.184, 23.927], [8.088, 6.166, 20.012], [3.938, 4.422, 19.784], [1.798, 2.681, 23.923], [6.699, 9.764, 18.635], [0.082, 6.068, 20.195], [3.952, 0.936, 19.781], [2.485, 4.349, 18.331], [0.046, 0.878, 18.244], [1.754, 7.411, 13.825], [5.326, 0.917, 18.35], [4.205, 4.434, 21.914], [7.909, 7.979, 18.253], [9.454, 4.44, 21.912], [2.95, 7.933, 23.499], [5.352, 9.722, 20.289], [0.072, 2.678, 20.216], [9.458, 7.932, 21.914], [5.424, 7.975, 18.502], [2.947, 0.932, 23.496], [6.725, 0.935, 22.11], [1.228, 5.977, 18.441], [0.364, 9.682, 22.394], [5.615, 6.184, 22.398], [3.975, 7.972, 19.881], [9.279, 7.932, 19.759], [9.451, 0.938, 21.911], [1.48, 4.434, 22.109], [9.491, 9.686, 23.862], [9.489, 2.686, 23.863], [5.33, 6.168, 20.256], [9.492, 6.184, 23.869], [8.118, 9.706, 20.091], [9.557, 5.505, 15.942], [1.318, 9.777, 18.398], [9.117, 4.388, 19.775], [6.729, 4.435, 22.108], [2.587, 0.977, 18.124], [2.796, 9.608, 19.832], [6.233, 9.505, 16.509], [4.201, 0.933, 21.913], [7.052, 6.183, 23.926], [4.242, 9.685, 23.871], [3.975, 8.178, 14.967], [6.521, 2.68, 18.442], [8.196, 0.934, 23.495], [2.792, 6.375, 19.704], [4.242, 6.181, 23.867], [8.201, 7.933, 23.497], [1.484, 7.933, 22.107], [2.947, 4.431, 23.497], [7.048, 2.686, 23.924], [6.732, 7.932, 22.109], [5.611, 2.685, 22.397], [7.05, 9.682, 23.924], [9.195, 0.942, 19.783], [0.367, 7.913, 18.397], [5.612, 9.683, 22.398], [5.337, 2.689, 20.211], [0.128, 9.721, 20.198], [0.362, 2.684, 22.394], [10.426, 4.309, 18.158], [8.199, 4.434, 23.497], [1.476, 0.933, 22.107], [1.364, 2.633, 18.564], [0.364, 6.185, 22.398], [2.822, 2.629, 20.065], [6.647, 6.104, 18.55], [4.206, 7.939, 21.916], [4.238, 2.683, 23.866], [5.289, 4.434, 18.339], [7.843, 0.918, 18.149], [8.66, 1.284, 9.921], [8.653, 2.585, 15.454], [0.172, 3.771, 14.068], [9.857, 4.195, 11.578], [2.154, 7.935, 15.642], [9.047, 10.341, 15.875], [1.175, 9.416, 16.217], [1.667, 6.373, 16.464], [5.068, 8.095, 16.525], [5.995, 2.595, 16.214], [1.132, 2.827, 16.479], [5.83, 9.745, 12.117], [3.249, 1.598, 15.712], [6.912, 2.907, 14.662], [8.024, 6.894, 14.733], [6.06, 6.538, 16.517], [10.097, 3.796, 15.866], [7.763, 4.404, 18.163]]}, "structure_after_r2SCAN": {"cell_angstrom": [10.5, 10.5, 29.0], "elements": "O Si O Si O O O Si Si Si Si O O O O O O O Si O O O O O O O O Si Si O O O Si Si Si Si O O O O O Si O Si Si O O Si O O O Si Si Si O O Si O O O O O O O O O O Si Si O O Si O O O O Hf O Hf O Hf O O O O O O O Hf O O O O Hf O Hf Hf Hf Hf Hf O O O O O O O O Hf Hf O O O O O O O O Hf Hf O O Hf O Hf O O Hf O Hf O Hf O O Hf O Hf O Hf Hf O Hf O O O O O O O O Ta Tl O O Ta O O Tl Tl Ta Tl O Ta O", "tags": "11100011011101111000110011011101001011001111000111100000000100000100000112211211111112122112122122112222121111211122211212222222211211212212112211111111111111111111", "positions_angstrom": [[8.336, 6.203, 11.642], [2.696, 2.843, 10.932], [6.303, 2.393, 9.861], [8.991, 2.382, 6.176], [5.299, 9.043, 7.075], [9.316, 6.219, 5.09], [1.58, 2.85, 12.085], [9.058, 0.725, 11.454], [4.609, 7.704, 7.658], [1.758, 7.207, 12.119], [5.839, 2.838, 11.391], [1.716, 9.706, 9.317], [9.418, 9.768, 7.438], [6.332, 1.889, 12.625], [7.08, 5.377, 9.521], [3.097, 6.799, 11.328], [4.185, 5.369, 9.374], [3.86, 3.095, 7.964], [1.38, 1.75, 6.535], [6.755, 5.609, 5.083], [3.559, 7.269, 17.172], [4.546, 7.855, 9.27], [10.026, 8.776, 5.089], [5.055, 3.831, 5.824], [6.525, 4.244, 11.762], [9.4, 1.917, 12.593], [8.08, 2.36, 7.53], [4.345, 6.656, 10.342], [9.753, 5.59, 11.07], [1.449, 8.751, 11.788], [10.437, 7.407, 7.288], [7.557, 3.997, 14.269], [5.292, 5.45, 5.756], [2.692, 6.386, 6.107], [2.497, 0.58, 9.087], [8.342, 5.941, 8.716], [5.668, 6.654, 11.292], [9.723, 5.604, 9.459], [0.071, 2.704, 6.449], [8.96, 0.892, 5.472], [2.217, 3.873, 9.744], [0.056, 3.114, 12.547], [0.536, 6.345, 11.572], [0.713, 9.444, 10.542], [9.948, 10.167, 5.94], [8.339, 5.241, 7.275], [8.464, 3.611, 5.257], [7.413, 1.622, 8.889], [0.084, 0.29, 11.108], [8.154, 10.165, 12.187], [4.223, 3.111, 11.423], [4.161, 2.634, 6.442], [5.199, 0.071, 7.59], [8.218, 5.172, 5.656], [0.951, 0.298, 5.937], [2.693, 2.35, 5.77], [10.4, 7.28, 5.657], [2.547, 5.174, 7.2], [3.906, 0.121, 8.569], [10.112, 8.525, 9.806], [8.208, 7.57, 8.557], [5.4, 6.366, 7.123], [3.919, 6.022, 5.073], [6.625, 0.3, 8.298], [1.715, 1.569, 8.099], [2.724, 1.303, 10.482], [4.995, 1.237, 6.464], [9.597, 8.398, 8.288], [3.162, 4.442, 8.528], [3.12, 7.67, 7.001], [1.366, 6.71, 5.256], [6.906, 5.632, 11.11], [8.361, 1.687, 19.644], [2.151, 8.724, 23.584], [2.152, 5.226, 23.589], [8.443, 5.233, 19.669], [4.316, 3.475, 19.446], [2.149, 1.724, 23.585], [7.062, 8.816, 18.261], [0.43, 5.113, 19.878], [4.337, -0.003, 19.441], [2.859, 3.426, 18.013], [0.41, -0.037, 17.924], [1.78, 6.962, 13.687], [5.687, -0.013, 17.972], [4.556, 3.476, 21.575], [8.276, 7.051, 17.886], [9.805, 3.482, 21.574], [3.301, 6.975, 23.16], [5.725, 8.773, 19.925], [0.432, 1.719, 19.895], [9.809, 6.974, 21.576], [5.79, 7.014, 18.152], [3.298, -0.025, 23.158], [7.076, -0.023, 21.772], [1.599, 5.057, 18.179], [0.715, 8.724, 22.055], [5.966, 5.226, 22.06], [4.343, 7.025, 19.542], [9.62, 6.986, 19.413], [9.802, -0.019, 21.572], [1.831, 3.476, 21.77], [9.842, 8.728, 23.523], [9.84, 1.729, 23.525], [5.697, 5.21, 19.905], [9.844, 5.226, 23.531], [8.465, 8.756, 19.734], [9.801, 4.864, 16.265], [1.676, 8.861, 18.145], [9.462, 3.433, 19.484], [7.08, 3.478, 21.769], [2.961, 0.035, 17.803], [3.174, 8.67, 19.533], [6.504, 8.536, 16.133], [4.552, -0.024, 21.575], [7.403, 5.226, 23.588], [4.593, 8.727, 23.533], [4.19, 7.145, 14.709], [6.904, 1.73, 18.087], [8.547, -0.023, 23.157], [3.157, 5.426, 19.426], [4.593, 5.224, 23.528], [8.552, 6.975, 23.159], [1.836, 6.976, 21.769], [3.298, 3.474, 23.159], [7.399, 1.728, 23.586], [7.083, 6.975, 21.771], [5.962, 1.727, 22.059], [7.402, 8.725, 23.586], [9.547, -0.002, 19.458], [0.756, 6.978, 18.117], [5.964, 8.725, 22.06], [5.701, 1.739, 19.861], [0.469, 8.788, 19.881], [0.713, 1.726, 22.056], [10.831, 3.344, 17.924], [8.55, 3.477, 23.158], [1.827, -0.025, 21.768], [1.743, 1.694, 18.238], [0.715, 5.227, 22.059], [3.189, 1.684, 19.729], [7.017, 5.14, 18.204], [4.558, 6.982, 21.578], [4.589, 1.726, 23.527], [5.651, 3.48, 17.98], [8.215, -0.031, 17.797], [8.555, 1.248, 9.973], [9.162, 1.979, 15.334], [0.247, 3.757, 13.988], [9.833, 4.058, 11.477], [2.413, 7.011, 15.482], [9.624, 9.867, 15.541], [1.532, 8.556, 16.047], [1.915, 5.345, 16.121], [5.389, 7.097, 16.205], [6.54, 1.78, 15.802], [1.464, 2.021, 16.137], [5.905, 9.69, 12.108], [3.666, 0.761, 15.446], [7.481, 2.267, 14.303], [8.674, 6.348, 14.912], [6.435, 5.586, 16.174], [10.484, 3.241, 15.809], [8.13, 3.432, 17.884]]}, "run_times": ["melt and quench of 2 cells with the learned potential PET-MAD, 64 runs (164 atoms): 2,117 to 5,622 s each on 4 vCPUs (AMD EPYC, Intel Xeon).", "r²SCAN relaxation, 128 runs (164 atoms): 115 to 777 s each on 16 vCPUs (AMD EPYC, Intel Xeon).", "HSE06 single point, 4 runs (164 atoms): 643 to 810 s each on 16 vCPUs (AMD EPYC)."]}